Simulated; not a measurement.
{"formula": "RbCu2VS4", "space_group": "Ama2", "property": "point defect", "of": {"defect": "F on S's site", "site": ["S", "4b", 0.25, 0.2991, 0.5096]}, "method": {"name": "r²SCAN supercell at one k-point, searched from several starting structures in PBEsol, corrected for its size, and set against HSE06's band edges", "program": "VASP 6.6.1, with our DFT code for the band edges and the permittivity, our DFT code for the search for higher spins, and pydefect 0.10.1 for the correction"}, "notes": ["F₂ is taken as no richer than at 1000 K and 1 bar, and all else is at 0 K.", "The remaining notes are on the crystal's structure and ground state.", "r²SCAN puts Cu's and Ag's filled d levels too high, so such a compound's gap is typically 0.6 to 1.1 eV too narrow, and can close."], "values": {"host_band_gap_eV": 2.15, "stable_charges": [1, 0, -1], "further_charges_may_be_stable": true, "transition_levels": [{"charges": "+1/0", "above_valence_band_eV": 0.97, "below_conduction_band_eV": 1.18}, {"charges": "0/-1", "above_valence_band_eV": 1.77, "below_conduction_band_eV": 0.38}], "formation_energy_with_fermi_level_at_valence_band_top_eV": {"+1": 0.08, "0": 1.05, "-1": 2.82}, "formation_energy_with_fermi_level_in_mid_gap_eV": 1.05, "growth_for_these_energies": {"favours_the_defect": "most", "chemical_potentials_from_elements_at_0_K_eV": {"F": -3.97, "S": -1.01}, "in_equilibrium_with": ["elemental Cu", "solid Cu₃VS₄ from the Materials Project", "solid V₃S₄ from the Materials Project", "solid Rb₂VF₅ (structure by analogy)"]}, "unpaired_electrons": {"+1": 0, "0": 1, "-1": 2}, "capture_of_a_carrier": {"charge_before": 1, "captures": "electron", "zero_phonon_line_eV": 1.18, "relaxation_energy_eV": 0.27, "mean_phonon_energy_meV": 42, "huang_rhys_factor": null, "classical_barrier_to_nonradiative_capture_eV": null, "emission_peak_if_radiative_eV": 0.9, "emission_width_at_300_K_eV": 0.31}}, "structure": {"cell": {"a": 7.404, "b": 18.397, "c": 5.391}, "sites": [["Rb", "4b", 0.25, 0.1826, 0], ["Cu", "4a", 0, 0, 0.2629], ["Cu", "4b", 0.25, 0.396, 0.2464], ["V", "4b", 0.25, 0.3934, 0.7468], ["S", "4b", 0.25, 0.2991, 0.5096], ["S", "4b", 0.25, 0.4927, 0.5137], ["S", "8c", 0.0095, 0.3942, 0.9814]], "relaxed_in": "r²SCAN", "starting_structure": "a measured one from the Crystallography Open Database"}, "ground_state": {"method": "r²SCAN", "program": "our DFT code", "energy_above_hull_meV_per_atom": 0, "magnetic_order": "none"}, "notes_on_the_results": {"notes": ["Charges from +1 to −1 were calculated, in a supercell of 64 atoms whose images lie 12.1 Å apart. There, at one mean-value k-point, away from Γ, VASP relaxed 13 defect structures with PBEsol, and then, with r²SCAN, the best at each charge that the defect held. A relaxation stops, often at its first step in the second functional, once it is predicted to gain under 4 meV more in the first or 8 meV in the second, and that gain is counted. One that runs out of steps may have up to 50 meV left. The size correction (after Kumagai and Oba) uses a static permittivity of 7.5 to 8.7 by axis. Of three sites it is on the one that is lowest at a charge of +1, by 0.58 and 1.03 eV in PBEsol. Its other charges were started only there, and on another site its levels may differ.", "Aligned by the mean electrostatic potential, HSE06's valence-band top lies 0.53 eV below r²SCAN's, and its conduction-band bottom 0.34 eV above r²SCAN's, whose gap is 1.28 eV with the supercell's settings. Unless it is said below, a deep level stays put while those edges move, so its depth changes by that edge's shift.", "At a charge of +1, it has 1 V at 1.80 Å, where S had 1 V at 2.15 Å and 1 Cu at 2.28 Å (of which 1 Cu is now 2.95 Å away), and lies 0.5 Å off the site. At a charge of 0, with one unpaired electron and 85% of the atoms' spin on one V, it has 1 V at 1.84 Å, where S had 1 V at 2.15 Å and 1 Cu at 2.28 Å (of which 1 Cu is now 3.12 Å away), and lies 0.4 Å off the site. At a charge of −1, with two unpaired electrons and 77% of the atoms' spin on one V, it has 1 V at 1.89 Å, where S had 1 V at 2.15 Å and 1 Cu at 2.28 Å (of which 1 Cu is now 3.14 Å away).", "Where a closed shell's last filled and first empty orbitals lay close in energy and were at least partly localised, our DFT code relaxed it in r²SCAN both without spin and as a triplet. For the charge of −1, where they lay 0.02 eV apart, the triplet was then relaxed in VASP too, and there it lies 1.31 eV lower than the closed shell once the spread carriers have moved with the band edges (0.64 eV lower before), and so takes its place. No state with opposed spins and no net moment was sought.", "At a charge of +1 the defect can capture an electron from the conduction-band bottom, which frees 1.18 eV. The atoms then move, by 2.8 amu^½ Å in mass-weighted distance, and give 0.27 eV to phonons, so the emission peaks at 0.90 eV. Of that relaxation, 0.10 eV is the correction for the cell's size, mostly for the ions' polarisation beyond it. The motion and its forces are only those within the cell. By the forces that set off that motion, the phonons' mean energy is 42 meV. That makes the band 0.25 eV wide at half its height in the cold, and 0.31 eV at 300 K. The classical barrier to capture and the Huang–Rhys factor are too sensitive to the small forces that were left on the initial structure to be given. Any error in HSE06's gap passes into these energies. Stiff modes rule the phonons' mean energy, so a Huang–Rhys factor made from it would be a lower bound. In our tests in GaN, this method's emission peaks were 0.15 to 0.9 eV too low.", "At a charge of −1 the extra electrons spread widely from each of the search's usual starting structures that settled in PBEsol, whose conduction band lies too low. So four distorted starting structures were relaxed again at a k-point where that band lies 0.07 eV higher. None gave a settled structure with those electrons localised in the gap. The triplet at that charge comes from a separate test. A DX centre isn't ruled out.", "Each charge's spin was chosen at a k-point that splits degenerate levels, and in PBEsol unless another came close there or a triplet was run as above, so a higher one may be the true one. Only the nearest neighbours are listed, so longer bonds may be left out."], "on_the_method": {"known_error": "Twenty donors' levels were 0.15 eV from measured ones on average, but the seven deeper than 0.1 eV were 0.4 off and the worst 1.4; formation energies were 0.5 eV off for Schottky and Frenkel pairs, nearly all in halides, and a like calculation of neutral oxygen vacancies was 0.8 eV off."}}, "run_times": {"this_property": ["Our DFT code, r²SCAN single point (16 atoms, 36 k-points): 36 s on 4 vCPUs (Intel Xeon Platinum 8259CL).", "Our DFT code, HSE06 single point with band energies (16 atoms, 48 k-points, bands at 1 k-point): 4.1 min on 16 vCPUs (AMD EPYC).", "Our DFT code, r²SCAN single point with band energies (16 atoms, 48 k-points, bands at 4 k-points): 18 s on 4 vCPUs (AMD EPYC).", "Our DFT code, r²SCAN DFPT Γ-point phonons, permittivity and Born charges with their ground state (16 atoms, 72 k-points, further k-points of its own for the field's response): 4.0 min on 4 vCPUs (AMD EPYC 9R45).", "pydefect, finite-size charge corrections, 16 runs: 2 to 4 s each on 4 vCPUs (AMD EPYC), summing to 41 s.", "Our DFT code, r²SCAN relaxation of a supercell's atoms, to compare its spins, 2 runs (64 atoms, 1 k-point): 2.0 min (1 step) and 26 min (spin-polarised, 9 steps) on 4 vCPUs (Intel Xeon).", "Its runs, timed or not, include those on the perfect crystal, and any on an element, but not those behind its hull of competing phases."]}}